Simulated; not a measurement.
{"formula": "K2NaVF6", "space_group": "R-3m", "property": "electric field gradients and quadrupole couplings", "method": {"name": "r²SCAN+U (U = 1 eV on V)", "program": "dft", "known_error": "In our tests on 74 crystals, none a known magnet or with a U, 83 quadrupole couplings lay typically 10% from the measured ones, but small ones can be far off, and in four salts with nearly degenerate d orbitals Fe's Mössbauer splittings were mostly 1.6 to 3 times too large."}, "notes": ["The gradients are for atoms at rest. Vzz is the tensor's principal value of largest size. A coupling is the size of eQVzz/h, for the isotope's tabulated quadrupole moment Q (Stone, IAEA, INDC(NDS)-0833, 2021).", "The gradients are those of the magnetic state, whose order, uneven filling of the orbitals or slight distortion can give a site a gradient or an asymmetry that the structure's symmetry forbids. Where it makes a site's atoms differ, the largest is given. An NQR line leaves out the hyperfine field of that order, which would split it.", "The remaining notes are on the crystal's structure and ground state.", "In our tests on five chlorides and bromides, the gap in r²SCAN with a U was up to 1.5 eV too narrow. We have tested no fluoride, whose gap may be several eV too narrow.", "r²SCAN+U can choose the wrong magnetic order, or give one to a crystal that really has none.", "With a U, an order of the d orbitals can distort a crystal far more than it really does."], "caution": "The crystal's structure or ground state is in some doubt; see the notes after the results.", "structure": {"cell": {"a": 5.854, "c": 14.425}, "sites": [["K", "6c", 0, 0, 0.2488], ["Na", "3a", 0, 0, 0], ["V", "3b", 0, 0, 0.5], ["F", "18h", 0.1559, 0.8441, 0.5778]], "relaxed_in": "r²SCAN+U (U = 1 eV on V)", "starting_structure": "a calculated one from the Materials Project"}, "values": {"sites": {"K": {"Vzz_1e21_V_per_m2": 0.147, "asymmetry": 0.0, "isotope": "39K", "quadrupole_coupling_size_MHz": 0.214, "highest_NQR_line_MHz": 0.107}, "Na": {"Vzz_1e21_V_per_m2": -0.033, "asymmetry": 0.0, "isotope": "23Na", "quadrupole_coupling_size_MHz": 0.084, "highest_NQR_line_MHz": 0.042}, "V": {"Vzz_1e21_V_per_m2": 8.61, "asymmetry": 0.0, "isotope": "51V", "quadrupole_coupling_size_MHz": 10.8, "highest_NQR_line_MHz": 2.32}, "F": {"Vzz_1e21_V_per_m2": 5.1, "asymmetry": 0.39, "Vzz_axis": "towards a neighbouring V"}}}, "ground_state": {"method": "r²SCAN+U", "program": "dft", "energy_above_hull_meV_per_atom": 0, "magnetic_order": "ferromagnetic", "kind_of_order_is_decided_in_this_method": false}, "notes_on_the_results": {"notes": ["By Löwdin's projections, F's p orbital along the axis of Vzz holds 1.85 electrons, and the two across it 1.94 each on average. These counts move charge from anions to cations, so they compare only between sites with like neighbours, and to about 0.03 electron. In our tests an imbalance of under 0.2 electron followed the gradient poorly.", "The remaining notes are on the crystal's structure and ground state.", "The crystal's structure is within 0.1 Å of space group Fm-3m.", "The crystal's relaxation began in space group Fm-3m with 10 atoms in the primitive cell, and didn't keep that symmetry.", "The magnetic order is undecided, since the lowest states are too close to rank with confidence.", "The gap depends on the order: in r²SCAN+U and on the same k-points, another state, with opposed spins and no net moment, has a gap that is 0.08 eV wider.", "The electrons with a U may settle in several states, and this is the lowest that a search found in this cell."]}, "run_times": {"this_property": ["r²SCAN+U single point with electric field gradients (10 atoms, 400 k-points, spin-polarised): 24 s on 4 vCPUs (AMD EPYC).", "r²SCAN+U single point (10 atoms, 400 k-points, spin-polarised): 33 s on 4 vCPUs (AMD EPYC).", "Together these used 3.8 vCPU-minutes."]}}